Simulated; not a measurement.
{"formula": "LaPdO3", "space_group": "Pnma", "property": "band gap", "method": {"name": "HSE06, without phonons or spin–orbit coupling", "program": "dft", "known_error": "In our tests HSE06 closed several narrow gaps, of up to 0.3 eV, and an optical one of 0.75 eV. A zero can also be false where the real crystal has a lower symmetry."}, "notes": ["The calculation keeps the crystal's symmetry, so it could miss a gap that needs orbitals or charges to order, or atoms to pair."], "values": {"band_gap_eV": 0.0}, "structure": {"cell": {"a": 5.919, "b": 7.805, "c": 5.632}, "sites": [["La", "4c", 0.0633, 0.25, 0.4833], ["Pd", "4a", 0, 0, 0], ["O", "4c", 0.467, 0.25, 0.6017], ["O", "8d", 0.2031, 0.5482, 0.6996]], "relaxed_in": "r²SCAN", "starting_structure": "a measured one from the Crystallography Open Database"}, "ground_state": {"method": "r²SCAN", "program": "dft", "energy_above_hull_meV_per_atom": 41, "band_gap_eV": 0.0, "magnetic_order": "none"}, "run_times": {"this_property": ["HSE06 single point with band energies (20 atoms, 64 k-points, bands at 2 k-points): 3.5 min on 16 vCPUs (AMD EPYC).", "HSE06 single point (20 atoms, 64 k-points): 2.3 min on 16 vCPUs (AMD EPYC).", "Together these used 94 vCPU-minutes."]}}